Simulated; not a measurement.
{"formula": "MnSnS3", "space_group": "Pnma", "property": "magnetic moments under pressure", "method": {"name": "r²SCAN+rVV10, from cells of slightly less and more volume with the shape and atoms relaxed, at 0 K", "program": "dft", "known_error": "In our tests of r²SCAN on three strongly magnetic metals, the net moment's fall with pressure was within 12% of the measured one in two of them, but three times too small in YFe₂, and in 29 crystals whose d ln m/d ln V was 1 or more, another meta-GGA found no magnetic order in half, and typically differed by a factor of two in the rest."}, "notes": ["Its molecules, chains or layers are only weakly bound to one another, so the modulus, and any slope per GPa, is rough.", "The values leave out spin–orbit coupling.", "The remaining notes are on the crystal's structure and ground state.", "Without a U, r²SCAN+rVV10 can turn an insulating sulfide or selenide with moments into a metal, as r²SCAN did GaV₄S₈ in our tests, though most such metals had no gap in HSE06 either.", "r²SCAN+rVV10 can give a metal moments that are too large, or that the real one lacks, and can choose the wrong order."], "structure": {"cell": {"a": 8.648, "b": 3.564, "c": 13.055}, "sites": [["Mn", "4c", 0.1574, 0.25, 0.0491], ["Sn", "4c", 0.0209, 0.25, 0.666], ["S", "4c", 0.0077, 0.25, 0.8978], ["S", "4c", 0.184, 0.25, 0.4891], ["S", "4c", 0.274, 0.25, 0.2107]], "relaxed_in": "r²SCAN+rVV10", "starting_structure": "a calculated one from the Open Quantum Materials Database"}, "values": {"log_moment_slope_with_log_volume": 0.28, "hydrostatic_bulk_modulus_GPa": 33.9}, "ground_state": {"method": "r²SCAN+rVV10", "program": "dft", "energy_above_hull_meV_per_atom": 93, "magnetic_order": "ferromagnetic"}, "notes_on_the_results": {"notes": ["With 2% less and more volume (steps of 0.02 in ln V), and the shape and atoms relaxed, in the same magnetic order, the pressure changes by +0.73 and −0.62 GPa, which is a bulk modulus of 33.9 GPa. Each 1% of volume changes a by 0.51%, b by 0.09% and c by 0.40%.", "The integral of the spin density's size, which is 0.77 μB per atom, changes by −0.57% when squeezed and by +0.56% when stretched, so d ln m/d ln V is 0.28. The net moment changes by +0.016 and −0.004 μB per formula unit."]}, "run_times": {"this_property": ["r²SCAN+rVV10 relaxation in a fixed cell, 8 runs (20 atoms, 240 k-points, spin-polarised): from 45 s (2 steps) to 80 s (5 steps) on 16 vCPUs (AMD EPYC), summing to 8.2 min."]}}